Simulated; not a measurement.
{"formula": "ScPSe2S2", "space_group": "P-1", "property": "one free layer's structure and bands, and the energy to peel it off the crystal", "method": {"name": "r²SCAN+rVV10, with HSE06 for the gap that is marked so", "program": "dft", "known_error": "In our tests its exfoliation energies lay within the wide scatter of measurements for three crystals and 35% under the one measurement for a fourth, the gaps of 11 monolayers were on average a fifth narrower than tunnelling spectra give on a substrate (which itself narrows them), and the ionisation energies of three dichalcogenides were within 0.15 eV of the usual values on a substrate, so that with the narrow gaps their affinities came out 0.4 to 0.6 eV too large, while wide-gap BN's ionisation energy was 1.5 eV too small. Those tests were all without HSE06."}, "notes": ["The layer's values leave out spin–orbit coupling.", "The shortest contact between the crystal's layers is S–S.", "The layer was relaxed with about 14 Å of vacuum between its images, keeping its symmetry, and wasn't tested for distortions or unstable vibrations. Its cell is converged to about 0.3% by its stress, with any steps made between relaxations in fixed cells.", "The space group and the ground state are the bulk crystal's, as are the sizes of the errors in the later notes, though their warnings about the method hold for the layer too.", "The remaining notes are on the crystal's structure and ground state.", "The gap in r²SCAN+rVV10 is typically 20 to 30% too narrow, by our tests."], "caution": "Some of these results are doubtful; see the notes after them.", "structure": {"free_layer": {"layer_group_in_its_standard_setting": "p-1", "cell": {"a": 6.251, "b": 6.63, "gamma": 95.79}, "columns": ["element", "x", "y", "height_Å"], "atoms": [["Sc", 0.2048, 0.7977, -0.413], ["Sc", 0.7952, 0.2023, 0.413], ["P", 0.6979, 0.7491, -1.336], ["P", 0.3021, 0.2509, 1.336], ["Se", 0.9057, 0.5029, -1.641], ["Se", 0.3961, 0.2178, -0.781], ["Se", 0.6039, 0.7822, 0.781], ["Se", 0.0943, 0.4971, 1.641], ["S", 0.4324, 0.7309, -2.471], ["S", 0.9181, 0.9963, -1.71], ["S", 0.0819, 0.0037, 1.71], ["S", 0.5676, 0.2691, 2.471]], "relaxed_in": "r²SCAN+rVV10"}, "bulk_crystal": {"cell": {"a": 6.297, "b": 6.659, "c": 6.707, "alpha": 84.71, "beta": 87.87, "gamma": 83.47}, "sites": [["Sc", "2i", 0.2034, 0.1943, 0.0635], ["P", "2i", 0.3088, 0.7665, 0.8063], ["Se", "2i", 0.1028, 0.5293, 0.7578], ["Se", "2i", 0.3955, 0.7742, 0.1227], ["S", "2i", 0.0914, 0.0204, 0.7479], ["S", "2i", 0.4222, 0.2476, 0.3646]], "relaxed_in": "r²SCAN+rVV10", "starting_structure": "a calculated one from the Open Quantum Materials Database"}}, "values": {"exfoliation_energy_meV_per_Å2": 16.2, "exfoliation_energy_meV_per_atom": 56, "layer_band_gap_eV": 1.9, "layer_gap_is_direct": true, "layer_valence_top_at": "Γ", "layer_conduction_bottom_at": "Γ", "layer_band_gap_hse06_eV": 2.53, "layer_ionisation_energy_eV": 6.43, "layer_electron_affinity_eV": 4.53, "layer_magnetic_order": "none", "layer_thickness_between_outermost_nuclei_Å": 4.94, "layer_strain_when_freed_percent": {"least": -1.2, "greatest": 0.2}, "layer_spacing_in_the_crystal_Å": 6.68, "shortest_contact_between_layers_Å": 3.58}, "ground_state": {"method": "r²SCAN+rVV10", "program": "dft", "energy_above_hull_meV_per_atom": 3, "magnetic_order": "none"}, "notes_on_the_results": {"notes": ["Where the edges lie is less sure than the gap, since other valleys may come close.", "In HSE06, by the DFT code, at the same positions and without spin–orbit coupling, the layer's gap is 2.53 eV, direct or nearly so. The crystal's gap in HSE06 is 2.24 eV."]}, "run_times": {"this_property": ["r²SCAN+rVV10 single point, 9 runs (12 atoms, 4×4×4 k-mesh): 4 to 14 s each on 16 vCPUs, summing to 69 s.", "r²SCAN+rVV10 single point, 2 runs (12 atoms, 16 k-points, cell with vacuum): 15 s each on 4 vCPUs (Intel Xeon).", "r²SCAN+rVV10 relaxation in a fixed cell, 5 runs (12 atoms, 16 k-points, cell with vacuum): from 11 s to 22 s (both of those: 7 steps) on 16 vCPUs, summing to 82 s.", "r²SCAN+rVV10 single point with band energies, 2 runs (12 atoms, 16 k-points, cell with vacuum): 15 s (bands at 14 k-points) and 36 s (bands at 66 k-points) on 16 vCPUs (Intel Xeon).", "HSE06 single point with band energies (12 atoms, 12 k-points, bands at 2 k-points, cell with vacuum): 16 s on 32 vCPUs (Intel Xeon).", "HSE06 single point with band energies (12 atoms, 36 k-points, bands at 1 k-point): 16 s on 16 vCPUs (Intel Xeon).", "Together these used 69 vCPU-minutes."]}}